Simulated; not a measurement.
{"formula": "CeBr2Cl2", "space_group": "P2/c", "property": "band gap under pressure", "method": {"name": "r²SCAN+rVV10, from cells of slightly less and more volume with the shape and atoms relaxed, at 0 K", "program": "dft", "known_error": "In our tests of r²SCAN on nine mostly stiff crystals without moments, the gap's dE/d ln V was on average 1.0 eV from the measured one and its dE/dP 7 meV per GPa, though a soft crystal's error per GPa can be many times that."}, "notes": ["Its molecules, chains or layers are only weakly bound to one another, so the modulus, and any slope per GPa, is rough.", "The remaining notes are on the crystal's structure and ground state.", "The gap of a halide in r²SCAN+rVV10 is typically 25 to 35% too narrow, by our tests."], "caution": "Some of these results are doubtful; see the notes after them.", "values": {"gap_slope_with_pressure_meV_per_GPa": -35.4, "gap_slope_with_log_volume_eV": 0.35, "least_direct_gap_slope_with_log_volume_eV": 0.35, "hydrostatic_bulk_modulus_GPa": 10.0}, "structure": {"cell": {"a": 6.612, "b": 7.768, "c": 6.816, "beta": 109.66}, "sites": [["Ce", "2e", 0, 0.1583, 0.25], ["Br", "4g", 0.2658, 0.3811, 0.5024], ["Cl", "4g", 0.2328, 0.1048, 0.9965]], "relaxed_in": "r²SCAN+rVV10", "starting_structure": "a calculated one, made by putting other elements into a structure from the Materials Project or the Crystallography Open Database and relaxing it with the learned potential PET-OMat"}, "ground_state": {"method": "r²SCAN+rVV10", "program": "dft", "energy_above_hull_meV_per_atom": 92, "band_gap_eV": 1.18, "magnetic_order": "none"}, "notes_on_the_results": {"notes": ["With 2% less and more volume (steps of 0.02 in ln V), and the shape and atoms relaxed, the pressure changes by +0.22 and −0.18 GPa, which is a bulk modulus of 10.0 GPa. Each 1% of volume changes a by 0.38%, b by 0.42% and c by 0.23%, and the angles too.", "The r²SCAN+rVV10 gap changes by −7 meV when squeezed and by +7 meV when stretched, so dE/d ln V is 0.35 eV and dE/dP is −35.4 meV per GPa.", "The least direct gap changes by −7 meV when squeezed and by +7 meV when stretched, so its dE/d ln V is 0.35 eV and its dE/dP is −35.4 meV per GPa.", "A slope of under 1 eV in the volume is within the method's error, so even its sign is unsure."]}, "run_times": {"this_property": ["r²SCAN+rVV10 relaxation in a fixed cell, 9 runs (10 atoms, 120 k-points): from 9 s (1 step) to 37 s (4 steps) on 16 vCPUs (Intel Xeon), summing to 2.9 min.", "r²SCAN+rVV10 single point with band energies, 3 runs (10 atoms, 36 k-points): from 8 s to 12 s (both of those: bands at 56 k-points) on 16 vCPUs (Intel Xeon), summing to 28 s.", "Together these used 53 vCPU-minutes."]}}